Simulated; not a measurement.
{"series": "Loss of NH2 from Al(NH2)Z2 as a radical, in the gas", "what_changes": "the ligand Z, which stays", "about": "These values are gathered from the members' own records, and the series may have further members that aren't given here. A pair of members is compared in the methods that have both. The methods disagree on it if two put it in opposite orders, each by more than any stated margin, and it's otherwise too close to tell if one is within that margin. Signs are counted likewise. A percentage is null where the mean size is within the margin. Agreement between methods doesn't show that they're right.", "quantities": [{"quantity": "the reaction's enthalpy at 298 K, in kJ/mol", "methods_and_checks": ["Single points, in Gaussian bases, on PBE0-D3(BJ) structures, with shared vibrational and spin–orbit terms. CCSD(T) is in a triple-zeta basis, with MP2's correction to quadruple zeta. A member may never have been made. The check that follows covers only the members that are marked as within it. On 36 measured main-group bond enthalpies (nearly all to H, halogens or alkyls, and none of them to Ga or In), ωB97M-V is off by a mean of 10 kJ/mol (3.1%), and passes the marks that were set beforehand."], "members": [{"member": "AlH2(NH2) (Z = H)", "ωB97M-V": 465.7, "PBE0-D3(BJ)": 438.8, "r²SCAN-D4": 435.1, "ωB97M(2)": 463.4, "CCSD(T)": 456.7}, {"member": "AlMe2(NH2) (Z = Me)", "ωB97M-V": 467.2, "PBE0-D3(BJ)": 438.5, "r²SCAN-D4": 434.9, "ωB97M(2)": 464.1, "CCSD(T)": 458.5}, {"member": "AlCl2(NH2) (Z = Cl)", "ωB97M-V": 454.7, "PBE0-D3(BJ)": 428.6, "r²SCAN-D4": 424.3, "ωB97M(2)": 450.9, "CCSD(T)": 448.4}, {"member": "Al(NH2)3 (Z = NH2, amido)", "note": "In PBE0-D3(BJ), Al(NH2)3 keeps 1 stray imaginary mode, of up to 87i cm⁻¹, which pushing the atoms that way didn't remove.", "ωB97M-V": 459.1, "PBE0-D3(BJ)": 428.0, "r²SCAN-D4": 422.6, "ωB97M(2)": 449.4, "CCSD(T)": 446.6}, {"member": "Al(NH2)(NMe2)2 (Z = NMe2, dimethylamido)", "ωB97M-V": 459.3, "PBE0-D3(BJ)": 427.8, "r²SCAN-D4": 420.2, "ωB97M(2)": 449.2, "CCSD(T)": 445.1}], "agreement": {"margin": 4.0, "all methods": {"on_each_member's_sign": {"agree": 5, "disagree": 0}, "on_each_pair's_order": {"agree": 6, "disagree": 1, "too_close_to_tell": 3}}, "PBE0-D3(BJ) against ωB97M-V": {"on_each_member's_sign": {"agree": 5, "disagree": 0}, "on_each_pair's_order": {"agree": 6, "disagree": 0, "too_close_to_tell": 4}, "mean_difference": -28.9, "mean_absolute_difference_as_percent_of_the_mean_size": 6.3, "mean_absolute_difference_in_changes_between_members_as_percent_of_their_mean_size": 47.5}, "r²SCAN-D4 against ωB97M-V": {"on_each_member's_sign": {"agree": 5, "disagree": 0}, "on_each_pair's_order": {"agree": 6, "disagree": 1, "too_close_to_tell": 3}, "mean_difference": -33.8, "mean_absolute_difference_as_percent_of_the_mean_size": 7.3, "mean_absolute_difference_in_changes_between_members_as_percent_of_their_mean_size": 73.7}, "ωB97M(2) against ωB97M-V": {"on_each_member's_sign": {"agree": 5, "disagree": 0}, "on_each_pair's_order": {"agree": 6, "disagree": 0, "too_close_to_tell": 4}, "mean_difference": -5.8, "mean_absolute_difference_as_percent_of_the_mean_size": 1.3, "mean_absolute_difference_in_changes_between_members_as_percent_of_their_mean_size": 70.3}, "CCSD(T) against ωB97M-V": {"on_each_member's_sign": {"agree": 5, "disagree": 0}, "on_each_pair's_order": {"agree": 6, "disagree": 0, "too_close_to_tell": 4}, "mean_difference": -10.1, "mean_absolute_difference_as_percent_of_the_mean_size": 2.2, "mean_absolute_difference_in_changes_between_members_as_percent_of_their_mean_size": 62.0}}}, {"quantity": "the length of the bond that breaks, in Å", "methods_and_checks": ["Relaxed in PBE0-D3(BJ), in the DFT code. On 33 measured gas-phase bond lengths, PBE0-D3(BJ) is off by a mean of 0.009 Å (0.5%), and passes the marks that were set beforehand."], "members": [{"member": "AlH2(NH2) (Z = H)", "PBE0-D3(BJ)": 1.766}, {"member": "AlMe2(NH2) (Z = Me)", "PBE0-D3(BJ)": 1.774}, {"member": "AlCl2(NH2) (Z = Cl)", "PBE0-D3(BJ)": 1.746}, {"member": "Al(NH2)3 (Z = NH2, amido)", "PBE0-D3(BJ)": 1.771}, {"member": "Al(NH2)(NMe2)2 (Z = NMe2, dimethylamido)", "PBE0-D3(BJ)": 1.772}]}]}